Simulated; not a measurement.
{"film": "amorphous Ga₂O₃", "defect": "a proton", "series": "Protons in whole cells of amorphous In–Ga–Zn oxides, from film to film", "method": "Plane-wave PAW DFT in our DFT code, at the one k-point (¼, ¼, ¼) and at the film's own fixed lattice. r²SCAN found the structures, with the middle of a smooth cutoff at 330 eV in the searches and then at 540 eV. HSE06, DD-PBE0 and HISS are single points at those structures, at 510 eV. DD-PBE0 has 1/ε∞ = 0.307 of exact exchange, by the film's calculated ε∞, and HISS is a double range-separated hybrid. An even number of electrons was relaxed without spin, and then tested for a lower magnetic state in r²SCAN, but not in the hybrids. \"HSE06, relaxed\" has each structure converged again in HSE06. The search alone was at the k-point (½, ½, ½). A site is named by the metals about its O in the perfect film. The proton was relaxed from three starts on every O, and from more on the lower ones, with no anneal of the film. The hydride was relaxed in holes throughout the cell, and again about the lowest. A minimum or a hop wasn't kept if its atoms that move over 0.5 Å are 20 or more, and form a chain across the cell, and so join their own images. A glass can relax for good when it's disturbed. So at low or limiting minima the defect was undone and the film relaxed, and any gain of over 0.05 eV was added back there, and at each minimum that is nearer to that film than to the first. That test can miss a gain, so a low site may still owe some of its depth to one. It can also find a gain that a form hadn't taken, which puts that form too high. At −1, H was also searched throughout the cell as a hydroxyl beside two electrons that metals trap, mostly by drawing two metals together as the O between them made way. That search was at (¼, ¼, ¼), and passed over any form whose undoing left the glass itself lower. Each such form has its own correction for images. It had no hops, so how fast it arises is unknown. The table's energies are r²SCAN single points at 540 eV on the search's structures. An O's lowest minimum may also be one that the search for hops came upon, and the low sites were searched hardest. The cell's lowest were relaxed again at 540 eV. A linear fit of ours, of the hybrids' energies to interatomic distances, then picked any further minima of charge +1 that a hybrid might put under the lowest, and up to three of those were converged too. One was passed over if it lay in another relaxed film, or if its own or a neighbour's undoing showed a gain in r²SCAN, or by that fit one of over half its depth in a hybrid. No value is the fit's. A formation energy has the Fermi level at the same method's conduction edge, with the atoms at rest, counts O from ½O₂ and H from ½H₂, and has Kumagai and Oba's correction for a charge's images, as the mean over the cell's converged structures at that charge. The level is the Fermi level at which the lowest forms that were found at the two charges tie, wherever they lie in the cell. It's counted from that edge, so one in the gap is negative. Lengths, charges and harmonic wavenumbers are r²SCAN's. In, Ga and Zn count as bonded to O within 2.65, 2.35 and 2.5 Å, and to H within 2.45, 2.2 and 2.25. A bond to O is broken or made if it passes that by 0.15 Å on both sides.", "film's_making": "The film is modelled by 8 cubic, periodic and stoichiometric cells of 180 atoms, with no surface and no hydrogen of their own. A learned potential cooled each from a melt, at 10 K/ps from 1,900 to 700 K, at no pressure. r²SCAN relaxed the cells to zero pressure, though a cube keeps a shear stress of about 1 GPa, and aged them: it put a vacancy (neutral, and +2) or a proton at each O, or a hydride beside each metal atom, relaxed, undid that and relaxed again, and kept any form that was over 0.04 eV lower with no O–O or metal–metal bond. A wider search can still find lower ones. A sputtered or ALD film isn't made so, and its structure may differ.", "known_errors": "In six cells of different compositions, r²SCAN's search for the proton went on with more starts at every O and about 70% more hops, which lowered the lowest site in one, by 0.06 eV. An anneal by a learned potential, of 32 ps at up to 900 K, then led to a deeper site in two, by 0.12 and 0.18 eV (9 and 15% of the long-range barrier), or in all six, by up to 0.5, if changes that span the cell count. None of those cells was of lowered density. Some of a site's depth in a hybrid may be a gain of the film's that r²SCAN lacks. The remaining tests were of defects at single sites in such films. Forms in five compositions were relaxed again in cells eight times as large, in r²SCAN at the lower cutoff and with no new search. Some bare vacancies then gave their electrons to the band, and fell by 0.4 to 1.5 eV (30% of r²SCAN's gap or more), so the small cell can hold forms that a film wouldn't. They were all three neutral ones whose filled level lay within 0.3 eV of the conduction edge, three of 13 from there to 0.7, and seven of nine at +1 within 0.6, but none of 13 deeper forms. With electrons kept at the defect, 39 levels moved by 0.05 eV (root mean square; 4% of that gap), and 81 formation energies by 0.06, but 20 others, in which more than five atoms move over 0.5 Å, by 0.18 (15%). At the same structures, 16 r²SCAN levels differed in VASP by 0.04 eV, and 40 formation energies by 0.07 (root mean squares; 3 and 5% of the gap). From each method's conduction edge, 29 levels lay on average 0.57 eV higher in r²SCAN than in the RPA with G₀W₀'s edge, and 0.40 higher in HSE06 (19 and 14% of G₀W₀'s gap). DD-PBE0's and HISS's differed from the RPA's by 2 and 5% of it (root mean squares), though their gaps are 17% wider. Those tests were made before the hydroxyl was searched at −1. With about twice the starts its energy stayed within 0.05 eV at 17 of 24 sites, fell at six, by up to 0.3 eV (about 25% of r²SCAN's gap), and rose at one, by 0.4. A site then also starts from the whole cell's other minima, which lowered about one in eight, by a median of 0.3 eV and up to 1.2. Others may be missed by as much. In cells eight times as large, 20 forms with two electrons trapped beside one H were relaxed again too. Five of the nine whose filled level lay over r²SCAN's conduction edge or within 0.3 eV of it gave them to the band, but none of 11 deeper ones. With their electrons kept, their levels moved by 0.05 eV (root mean square; 3% of r²SCAN's gap). With the hydroxyl, 13 r²SCAN levels differed in VASP by 0.02 eV (2% of the gap), and 11 lay on average 0.57 eV over the RPA's, HSE06's 0.36 over, DD-PBE0's 0.04 under and HISS's 0.06 over (19, 12, 1 and 2% of G₀W₀'s gap). The correction for images puts its whole charge at the H, which by a model of two point charges lowers its level by about 0.02 eV.", "lab_check": "We found no measured thermodynamic level or formation energy of this defect in an amorphous film, so those and their trends with composition are unchecked. r²SCAN and HSE06 make H a shallow donor in crystalline ZnO, In₂O₃ and β-Ga₂O₃, as H or muonium is observed to be, while DD-PBE0 and HISS put its (+1/−1) level 0.3 eV under β-Ga₂O₃'s conduction edge. In dense amorphous InGaZnO₄ each method makes the lowest H⁺ stabler than the lowest H⁻ up to the conduction edge, in all eight cells, and in HSE06 no neutral atom was stable at any of 58 sites, as measured carriers and muons imply. A hydroxyl beside two trapped electrons, which was searched after that check, is stabler than the cell's lowest H⁺ at the edge in one of them in DD-PBE0 and HISS, and in none in r²SCAN or HSE06. With no bar set, H⁻'s filled level there (at the 50 or so sites where it stood out from the valence band) was on average 27% shallower in HSE06 than a measured state that grows with H but may be OH's, and 3 to 6% deeper in HISS and DD-PBE0. Five of hydrogen's harmonic wavenumbers in crystalline ZnO and In₂O₃ were 5.3% from measured ones in r²SCAN (root mean square, with the stretches' anharmonicity taken out), which just misses our bar of 5%. HSE06's gap of amorphous InGaZnO₄ is 21% under measured ones, and DD-PBE0's and HISS's are 8 to 9% over.", "cell": {"name": "cell 3", "atoms": "Ga72 O108", "side_Å": 12.74, "film's_density_g/cm³": 5.26, "defects_per_cm³": "5e+20"}, "table_in_r²SCAN": {"columns": "the O and its metals; and at its lowest minimum, H's distances to that O and to the next in Å, the furthest move of an atom of the film in Å, and the energy. Energies are in eV, over the table's lowest.", "rows": ["72 Ga4 1.031 1.47 0.5 1.64", "73 Ga3 0.975 1.94 1.0 0.85", "74 Ga3 0.995 1.76 0.3 0.79", "75 Ga3 0.984 1.73 1.3 0.84", "76 Ga3 0.978 2.14 0.4 1.57", "77 Ga3 0.988 1.91 0.5 1.03", "78 Ga3 0.993 1.72 0.5 0.53", "79 Ga4 1.069 1.38 0.5 0.21", "80 Ga3 0.967 2.18 0.8 0.99", "81 Ga3 0.992 1.88 0.3 1.65", "82 Ga3 0.970 2.61 0.3 0.71", "83 Ga3 0.973 2.04 0.5 0.67", "84 Ga3 0.979 1.83 0.4 0.00", "85 Ga4 0.991 1.74 0.2 1.34", "87 Ga4 1.023 1.48 0.4 1.84", "88 Ga3 1.018 1.62 0.6 1.35", "89 Ga3 0.979 2.20 0.2 1.08", "90 Ga4 1.015 1.52 0.4 1.31", "91 Ga3 0.982 2.12 0.5 1.31", "92 Ga3 1.007 1.57 0.9 0.26", "93 Ga3 0.977 2.03 1.7 0.42", "94 Ga3 1.020 1.64 0.3 1.22", "95 Ga3 1.038 1.42 0.3 1.06", "96 Ga3 1.012 1.45 1.2 0.41", "97 Ga3 1.044 1.49 0.4 0.94", "98 Ga3 0.975 2.17 0.4 0.92", "99 Ga3 1.046 1.51 0.6 1.37", "100 Ga3 0.994 1.64 0.9 1.11", "101 Ga3 1.028 1.54 0.5 0.62", "102 Ga3 0.991 1.77 0.3 1.00", "103 Ga3 1.014 1.60 0.3 0.58", "104 Ga3 1.005 1.60 0.3 1.80", "105 Ga3 0.975 1.89 0.6 0.52", "106 Ga3 0.992 1.83 0.8 0.76", "107 Ga3 0.988 1.79 0.8 0.58", "108 Ga3 0.976 2.04 0.2 1.12", "109 Ga3 0.987 1.72 0.2 0.67", "110 Ga3 1.046 1.52 0.7 0.40", "111 Ga3 1.017 1.48 0.8 0.87", "112 Ga4 0.989 1.69 0.3 1.15", "113 Ga3 0.985 1.72 0.9 1.06", "114 Ga3 0.986 1.96 0.4 1.02", "115 Ga3 0.972 2.21 0.4 1.42", "117 Ga3 0.983 2.36 0.3 1.61", "118 Ga3 1.001 1.73 1.1 0.55", "119 Ga3 0.983 1.59 0.6 0.68", "120 Ga4 0.988 1.77 0.7 1.88", "121 Ga3 0.998 1.61 0.8 0.41", "122 Ga3 0.974 2.02 0.3 0.94", "123 Ga3 0.976 2.23 0.3 1.24", "124 Ga3 0.986 1.71 0.6 0.83", "125 Ga3 0.992 1.69 1.1 0.42", "126 Ga3 0.996 1.78 0.3 1.77", "127 Ga4 1.072 1.34 0.9 1.03", "128 Ga3 0.972 2.56 0.3 0.94", "129 Ga3 0.983 1.90 0.3 1.93", "130 Ga3 0.984 1.86 0.5 0.68", "131 Ga3 0.968 2.35 0.3 0.61", "132 Ga3 0.982 1.85 1.1 1.01", "133 Ga3 0.978 2.17 0.9 0.89", "134 Ga3 0.974 2.05 0.3 0.49", "135 Ga3 1.001 1.68 0.9 0.58", "136 Ga3 0.971 2.04 0.5 0.96", "137 Ga3 1.012 1.51 0.5 1.39", "138 Ga3 1.019 1.53 0.5 0.15", "139 Ga3 0.983 1.92 1.1 0.37", "140 Ga3 0.985 1.87 0.3 0.38", "141 Ga3 0.984 2.17 0.4 1.41", "142 Ga3 1.010 1.61 0.2 1.30", "143 Ga3 0.987 1.77 0.6 0.22", "144 Ga3 1.012 1.66 0.4 0.93", "145 Ga3 0.985 2.20 0.5 1.54", "146 Ga3 0.986 1.88 0.5 1.47", "147 Ga3 0.993 1.70 0.8 0.29", "148 Ga3 1.028 1.54 0.3 1.36", "149 Ga3 0.974 2.48 1.1 0.80", "150 Ga3 0.981 1.86 0.4 1.65", "151 Ga3 1.028 1.45 0.3 0.71", "152 Ga4 0.976 2.33 0.8 0.98", "153 Ga3 0.982 1.99 0.3 1.07", "154 Ga4 1.009 1.52 0.4 0.97", "155 Ga3 0.992 2.10 0.4 1.24", "156 Ga3 1.008 1.52 0.3 0.64", "157 Ga3 1.005 1.57 0.3 0.68", "158 Ga4 1.001 1.58 0.8 1.01", "159 Ga3 0.992 1.65 0.5 0.88", "160 Ga2 1.022 1.54 0.9 0.46", "162 Ga3 0.987 1.77 0.8 1.05", "163 Ga3 1.002 1.68 1.1 1.06", "164 Ga3 1.015 1.50 0.5 0.49", "165 Ga3 0.996 1.84 0.3 0.72", "166 Ga3 0.975 2.12 0.4 0.57", "168 Ga3 0.966 2.16 1.8 0.26", "169 Ga3 0.982 1.82 1.0 0.52", "170 Ga3 0.986 1.92 0.6 0.77", "171 Ga3 0.975 2.00 0.4 0.52", "172 Ga3 0.977 2.04 1.1 1.06", "173 Ga3 1.035 1.59 0.3 1.27", "174 Ga3 0.979 2.01 0.2 0.56", "175 Ga3 0.989 1.84 0.3 0.45", "176 Ga3 1.023 1.61 0.5 0.94", "177 Ga3 0.979 1.89 0.4 1.10", "178 Ga3 0.970 2.63 0.3 1.17", "179 Ga3 0.985 1.85 0.3 0.87"], "mean_eV": 0.92, "standard_deviation_eV": 0.43, "mean_by_metals_eV": {"Ga3": "0.89 at 92 sites", "Ga4": "1.21 at 11 sites"}}, "O_on_which_no_minimum_was_kept": {"Ga3": 4}, "cell's_gap_eV": {"r²SCAN": 2.41, "HSE06": 3.58, "DD-PBE0": 4.88, "HISS": 4.64, "HSE06, relaxed": 3.61}, "lowest_at_charge_+1": [{"site": "O 84 (Ga3)", "its_metals_in_the_perfect_film_(and_how_many_O_each_has)": "Ga at 1.81 Å (5 O), Ga at 1.90 Å (6 O), Ga at 2.23 Å (5 O)", "hydrogen_is": "a hydroxyl", "hydrogen": [{"nearest_O_Å": 0.979, "next_O_Å": 1.83, "between_those_O_Å": 2.68, "nearest_O's_metals": "Ga at 1.89 Å (5 O), Ga at 1.97 Å (6 O)", "Bader_charge_e": 0.62}], "H's_wavenumbers_cm⁻¹": [3453, 1016, 824], "film's_change": {"furthest_move": "O by 0.40 Å"}, "atoms_within_3.5_Å_xyz": "H 0.00 0.00 0.00; O 0.58 -0.01 -0.79; O -0.06 0.42 1.78; Ga 1.69 -1.53 -0.75; Ga -0.42 -0.50 -2.41; Ga 0.39 2.14 1.33; O -2.11 -0.50 -1.40; O 1.12 -2.28 0.89; Ga 0.91 -1.16 2.35; O 0.10 -2.40 -1.74; O -0.46 2.93 -0.12; O -2.00 -2.19 0.71; O -0.57 1.48 -2.62; O 2.14 2.07 0.79; Ga -3.17 -0.61 0.09; Ga 0.44 2.77 -1.75; O 3.23 -0.41 -0.57; Ga -1.68 -0.06 2.87; Ga -0.95 -3.19 -0.37; O -2.94 0.45 1.59; Ga 3.07 1.38 -0.67", "formation_energy_eV": {"r²SCAN": -0.41, "HSE06": -0.21, "DD-PBE0": 0.26, "HISS": 0.02, "HSE06, relaxed": -0.18}}, {"site": "O 84 (Ga3)", "its_metals_in_the_perfect_film_(and_how_many_O_each_has)": "Ga at 1.81 Å (5 O), Ga at 1.90 Å (6 O), Ga at 2.23 Å (5 O)", "hydrogen_is": "a hydroxyl", "hydrogen": [{"nearest_O_Å": 0.974, "next_O_Å": 1.89, "between_those_O_Å": 2.71, "nearest_O's_metals": "Ga at 1.92 Å (5 O), Ga at 2.05 Å (6 O)", "Bader_charge_e": 0.6}], "H's_wavenumbers_cm⁻¹": [3559, 992, 770], "film's_change": {"furthest_move": "O by 0.64 Å", "move_over_0.5_Å": "2 O and 1 Ga", "bonds_broken": "1 Ga–O", "bonds_made": "1 Ga–O"}, "atoms_within_3.5_Å_xyz": "H 0.00 0.00 0.00; O 0.61 0.06 -0.75; O -0.04 0.39 1.85; Ga 1.68 -1.53 -0.75; Ga -0.42 -0.59 -2.40; Ga 0.42 2.08 1.34; O -2.11 -0.54 -1.39; O 1.22 -2.27 0.94; Ga 0.95 -1.17 2.38; O 0.15 -2.31 -1.68; O -0.40 2.89 -0.12; O -0.57 1.35 -2.65; O 2.17 2.03 0.80; O -1.99 -2.29 0.65; Ga 0.43 2.60 -1.76; Ga -3.17 -0.69 0.10; O 3.25 -0.46 -0.58; O -2.91 0.37 1.59; Ga -1.68 -0.14 2.90; Ga -0.91 -3.21 -0.49; Ga 3.08 1.33 -0.66", "formation_energy_eV": {"r²SCAN": -0.37, "HSE06": -0.19, "DD-PBE0": 0.25, "HISS": -0.02, "HSE06, relaxed": -0.16}}], "lowest_H⁻_at_charge_−1,_from_166_starts": [{"hydrogen_is": "H on metal", "hydrogen": [{"nearest_O_Å": 2.471, "its_metals": "Ga at 1.56 Å (3 O)", "Bader_charge_e": -0.39}], "H's_wavenumbers_cm⁻¹": [1949, 850, 616], "film's_change": {"furthest_move": "Ga by 1.08 Å", "move_over_0.5_Å": "1 Ga and 2 O", "bonds_broken": "3 Ga–O", "bonds_made": "2 Ga–O"}, "atoms_within_3.5_Å_xyz": "H 0.00 0.00 0.00; Ga 1.23 0.90 -0.31; O -0.83 1.80 1.48; Ga 0.55 0.84 2.37; O -0.16 -1.78 -1.99; O 0.41 -2.51 0.87; O 2.30 -0.20 -1.38; Ga -2.36 0.74 1.15; O 2.13 0.94 1.43; O 0.66 2.57 -0.88; O -2.39 1.47 -0.59; O -0.38 -0.51 2.98; O -2.69 -1.04 1.13; Ga -1.13 2.92 -0.53; Ga 1.39 -1.15 -2.72; Ga 0.24 -3.24 -0.84; Ga -1.71 -2.64 1.29", "formation_energy_eV": {"r²SCAN": 0.59, "HSE06": 0.36, "DD-PBE0": -0.23, "HISS": -0.15, "HSE06, relaxed": 0.33}}, {"hydrogen_is": "H on metal", "hydrogen": [{"nearest_O_Å": 2.405, "its_metals": "Ga at 1.74 Å (5 O), Ga at 1.83 Å (5 O)", "Bader_charge_e": -0.52}], "H's_wavenumbers_cm⁻¹": [1424, 1158, 785], "film's_change": {"furthest_move": "O by 0.33 Å"}, "atoms_within_3.5_Å_xyz": "H 0.00 0.00 0.00; Ga 0.61 -1.04 1.25; Ga 1.02 0.03 -1.52; O 1.99 -1.31 -0.37; O -0.96 -2.09 0.97; O 0.03 1.64 -1.92; O -0.58 -0.05 2.48; O 2.14 1.30 -0.50; Ga -1.10 1.58 1.78; Ga -1.71 1.74 -1.34; O -0.07 -1.45 -2.40; O -2.54 0.03 -1.30; O 2.06 0.16 2.04; Ga -2.14 -1.05 1.90; O -1.66 2.60 0.32; Ga 3.16 0.23 0.53; Ga -1.95 -1.49 -2.13; O -2.93 0.52 1.46; O 0.58 2.51 2.12", "formation_energy_eV": {"r²SCAN": 0.6, "HSE06": 0.43, "DD-PBE0": -0.1, "HISS": 0.1, "HSE06, relaxed": 0.4}}], "level_(+1/−1)_with_H⁻_alone_at_−1,_from_the_conduction_edge_eV": {"r²SCAN": 0.5, "HSE06": 0.28, "DD-PBE0": -0.24, "HISS": -0.06, "HSE06, relaxed": 0.26}, "methods_agree_on_its_sign": false, "lowest_hydroxyls_beside_two_trapped_electrons_at_charge_−1,_from_338_starts": [{"hydrogen_is": "a hydroxyl", "hydrogen": [{"nearest_O_Å": 0.971, "next_O_Å": 2.0, "between_those_O_Å": 2.88, "nearest_O's_metals": "Ga at 1.94 Å (5 O)", "Bader_charge_e": 0.59}], "trapped_electrons": {"of_the_highest_filled_level": "Ga with 3 O has 22% (and gains 0.62 e), Ga with 4 O has 19% (and gains 0.55 e)", "closest_of_those_metals": "Ga–Ga at 2.42 Å, against 2.98 in the perfect film"}, "H's_wavenumbers_cm⁻¹": [3620, 943, 662], "film's_change": {"furthest_move": "O by 1.77 Å", "move_over_0.5_Å": "2 O and 1 Ga", "bonds_broken": "3 Ga–O", "bonds_made": "2 Ga–O"}, "atoms_within_3.5_Å_xyz": "H 0.00 0.00 0.00; O -0.12 -0.05 0.96; O -0.01 -0.89 -1.79; Ga 0.58 1.40 2.06; Ga 0.57 -2.47 -0.62; Ga -1.78 -1.71 1.29; O 2.44 0.89 -1.25; O -1.35 -2.59 -0.24; Ga -2.30 1.54 1.02; O -0.73 2.55 1.33; O -2.81 -0.19 1.15; Ga 1.60 -0.40 -2.58; O 2.33 -1.76 -1.34; O -2.25 2.26 -0.70; Ga 2.19 2.45 -0.25; O 2.31 1.81 1.50", "formation_energy_eV": {"r²SCAN": 0.33, "HSE06": 0.08, "DD-PBE0": -0.45, "HISS": -0.27, "HSE06, relaxed": 0.05}, "notes": ["The film doesn't go back once this form is undone, but in r²SCAN stays 0.50 eV over where it began, which could hide a gain of its own."]}, {"hydrogen_is": "a hydroxyl", "hydrogen": [{"nearest_O_Å": 0.976, "next_O_Å": 1.98, "between_those_O_Å": 2.93, "nearest_O's_metals": "Ga at 1.96 Å (5 O), Ga at 2.05 Å (5 O)", "Bader_charge_e": 0.6}], "trapped_electrons": {"of_the_highest_filled_level": "Ga with 3 O has 22% (and gains 0.64 e), Ga with 3 O has 20% (and gains 0.58 e)", "closest_of_those_metals": "Ga–Ga at 2.43 Å, against 3.18 in the perfect film"}, "H's_wavenumbers_cm⁻¹": [3507, 1122, 646], "film's_change": {"furthest_move": "O by 1.83 Å", "move_over_0.5_Å": "3 O and 1 Ga", "bonds_broken": "3 Ga–O", "bonds_made": "4 Ga–O"}, "atoms_within_3.5_Å_xyz": "H 0.00 0.00 0.00; O 0.43 -0.49 0.72; O -0.77 1.48 -1.08; Ga -0.16 0.07 2.50; Ga 2.12 -1.47 0.11; O -1.38 -0.99 -1.96; Ga -1.00 2.46 0.46; Ga -2.02 -1.82 -0.35; Ga 0.92 2.02 -1.75; O 1.18 2.62 0.02; O -0.35 1.98 2.10; O 1.52 -1.98 -1.58; Ga -2.78 -0.15 1.25; O 1.18 0.45 -2.84; Ga -2.22 0.88 -2.06; Ga 0.25 -1.33 -2.85; O 3.01 0.00 1.03; Ga 2.57 1.81 0.85; O -2.74 1.65 0.78; O -0.88 -3.38 -0.03", "formation_energy_eV": {"r²SCAN": 0.61, "HSE06": 0.41, "DD-PBE0": -0.07, "HISS": 0.2, "HSE06, relaxed": 0.38}, "notes": ["The film doesn't go back once this form is undone, but in r²SCAN stays 1.15 eV over where it began, which could hide a gain of its own."]}, {"hydrogen_is": "a hydroxyl", "hydrogen": [{"nearest_O_Å": 1.045, "next_O_Å": 1.41, "between_those_O_Å": 2.45, "nearest_O's_metals": "Ga at 1.88 Å (5 O), Ga at 1.93 Å (5 O)", "Bader_charge_e": 0.66}], "trapped_electrons": {"of_the_highest_filled_level": "Ga with 3 O has 21% (and gains 0.65 e), Ga with 3 O has 18% (and gains 0.59 e)", "closest_of_those_metals": "Ga–Ga at 2.33 Å, against 3.20 in the perfect film"}, "H's_wavenumbers_cm⁻¹": [2227, 1218, 1132], "film's_change": {"furthest_move": "O by 1.91 Å", "move_over_0.5_Å": "6 O and 3 Ga", "bonds_broken": "7 Ga–O", "bonds_made": "4 Ga–O"}, "atoms_within_3.5_Å_xyz": "H 0.00 0.00 0.00; O 0.63 -0.50 -0.67; O -0.64 0.77 0.99; Ga -0.27 -1.26 -2.13; Ga 1.43 -2.06 0.14; Ga 0.11 2.46 1.05; O -1.97 -1.65 -1.50; O 2.14 -1.09 1.76; Ga -1.79 0.65 2.38; O -1.45 -2.52 1.23; O 0.21 -3.03 -0.92; O -1.03 3.00 -0.39; O 3.25 0.86 -0.36; O 0.88 1.83 2.72; O -0.34 0.11 -3.42", "formation_energy_eV": {"r²SCAN": 0.75, "HSE06": 0.47, "DD-PBE0": -0.05, "HISS": 0.15, "HSE06, relaxed": 0.43}, "notes": ["The film doesn't go back once this form is undone, but in r²SCAN stays 1.26 eV over where it began, which could hide a gain of its own."]}], "that_level_with_the_lower_of_H⁻_and_a_hydroxyl_beside_two_trapped_electrons_eV": {"r²SCAN": 0.37, "HSE06": 0.15, "DD-PBE0": -0.35, "HISS": -0.13, "HSE06, relaxed": 0.12}, "methods_agree_on_that_one's_sign": false, "notes": ["The defect was undone at 77 minima of charge +1, and the film gained under 0.05 eV at each."], "run_times": ["rough r²SCAN relaxations of a search, in our DFT code, 172 runs (180 to 181 atoms): 206 to 2,713 s each on 4 vCPUs (AMD EPYC, Intel Xeon).", "r²SCAN single points at the search's sites, with the search for lower states, in our DFT code, 5 runs (181 atoms): 33 to 100 s each on one H200.", "r²SCAN single points at the search's sites, with the search for lower states, in our DFT code (181 atoms): 12 s on one H100.", "r²SCAN relaxation and single point, in our DFT code, 9 runs (181 atoms): 12 to 20 s each on one H200.", "single points in HSE06, DD-PBE0, HISS, with the search for lower states, in our DFT code, 22 runs (180 to 181 atoms): 35 to 58 s each on one H200.", "HSE06 relaxation and single point, in our DFT code, 10 runs (180 to 181 atoms): 19 to 33 s each on one H200.", "r²SCAN relaxation and single point, in our DFT code, 7 runs (180 to 181 atoms): 195 to 305 s each on 8 vCPUs (AMD EPYC, Intel Xeon).", "rough r²SCAN relaxations of a search, in our DFT code (180 atoms): 42 s on 8 vCPUs (AMD EPYC).", "single points in r²SCAN, HSE06, DD-PBE0, HISS, with the search for lower states, in our DFT code (180 atoms): 117 s on one H200.", "single points in HSE06, with the search for lower states, in our DFT code (180 atoms): 40 s on one H200.", "the whole cell's rough r²SCAN force constants, by finite differences, in our DFT code, 19 runs (181 atoms): 119 to 258 s each on one H200.", "r²SCAN saddle search and single point, in our DFT code, 12 runs (181 atoms): 12 to 25 s each on one H200.", "HSE06 saddle search and single point, in our DFT code, 12 runs (181 atoms): 25 to 41 s each on one H200.", "the molecule H₂ in each method, in our DFT code (2 atoms): 47 s on one H200.", "r²SCAN saddle search and single point, in our DFT code, 4 runs (181 atoms): 743 to 756 s each on 8 vCPUs (Intel Xeon).", "single points in HSE06, DD-PBE0, HISS, with the search for lower states, in our DFT code, 7 runs (181 atoms): 39 to 70 s each on one H100.", "HSE06 saddle search and single point, in our DFT code, 4 runs (181 atoms): 27 to 33 s each on one H100.", "the whole cell's rough r²SCAN force constants, by finite differences, in our DFT code, 4 runs (181 atoms): 127 to 139 s each on one H100.", "r²SCAN force constants by finite differences, in our DFT code, 9 runs (181 atoms): 12 to 21 s each on one H200.", "HSE06 relaxation and single point, in our DFT code, 3 runs (181 atoms): 23 to 34 s each on one H100.", "r²SCAN force constants by finite differences, in our DFT code, 3 runs (181 atoms): 299 to 642 s each on 8 vCPUs (AMD EPYC)."]}